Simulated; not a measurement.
{"formula": "LaGaAl3", "space_group": "I4mm", "property": "electric field gradients and quadrupole couplings", "method": {"name": "r²SCAN", "program": "dft", "known_error": "In our tests on 74 crystals, 83 quadrupole couplings of various elements lay typically 10% from the measured ones, and within 25% four times in five, though small ones can be far off."}, "notes": ["The gradients are for atoms at rest. Vzz is the tensor's principal value of largest size. A coupling is the size of eQVzz/h, for the isotope's tabulated quadrupole moment Q (Stone, IAEA, INDC(NDS)-0833, 2021). A site's number counts its element's sites in the structure's order."], "caution": "Some of these results are doubtful; see the notes after them.", "structure": {"cell": {"a": 4.316, "c": 11.116}, "sites": [["La", "2a", 0, 0, 0], ["Ga", "2a", 0, 0, 0.3875], ["Al", "2a", 0, 0, 0.6158], ["Al", "4b", 0, 0.5, 0.2527]], "relaxed_in": "r²SCAN", "starting_structure": "a calculated one from the Alexandria database"}, "values": {"sites": {"La": {"Vzz_1e21_V_per_m2": 4.24, "asymmetry": 0.0, "isotope": "139La", "quadrupole_coupling_size_MHz": 21.1, "highest_NQR_line_MHz": 4.52}, "Ga": {"Vzz_1e21_V_per_m2": 1.41, "asymmetry": 0.0, "isotope": "69Ga", "quadrupole_coupling_size_MHz": 5.83, "highest_NQR_line_MHz": 2.92}, "Al1": {"Vzz_1e21_V_per_m2": 0.63, "asymmetry": 0.0, "Vzz_axis": "along c (towards a neighbouring Ga)", "isotope": "27Al", "quadrupole_coupling_size_MHz": 2.23, "highest_NQR_line_MHz": 0.669}, "Al2": {"Vzz_1e21_V_per_m2": -1.47, "asymmetry": 0.52, "Vzz_axis": "along c", "isotope": "27Al", "quadrupole_coupling_size_MHz": 5.22, "highest_NQR_line_MHz": 1.49}}}, "ground_state": {"method": "r²SCAN", "program": "dft", "energy_above_hull_meV_per_atom": 0, "magnetic_order": "none"}, "notes_on_the_results": {"notes": ["By Löwdin's projections, Al1's p orbital along the axis of Vzz holds 0.73 electrons, and the two across it 0.77 each on average; Al2's p orbital along the axis of Vzz holds 0.76 electrons, and the two across it 0.65 each on average. These counts move charge from anions to cations, so they compare only between sites with like neighbours, and to about 0.03 electron. In our tests an imbalance of under 0.2 electron followed the gradient poorly.", "At La and Ga, a coarser mesh of k-points may change the gradient by up to a quarter, or by 0.04 × 10²¹ V/m² where it is small."]}, "run_times": {"this_property": ["r²SCAN single point with electric field gradients, 2 runs (5 atoms): 15 s (1,944 k-points) and 33 s (4,000 k-points) on 4 vCPUs (AMD EPYC).", "r²SCAN single point (5 atoms, 864 k-points): 21 s on 4 vCPUs (AMD EPYC).", "Together these used 4.6 vCPU-minutes."]}}